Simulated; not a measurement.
{"series": "Knocking Ga, kicked with any ligands of its own, off a rearranged form of amorphous InGaZnO₄ with OH, along the normal, after a modification (added HF)", "what_changes": "the coverage, and with it the site", "about": "These values are gathered from the members' own records, and the series may have further members that aren't given here. A pair of members is compared in the methods that have both. The methods disagree on it if two put it in opposite orders, each by more than any stated margin, and it's otherwise too close to tell if one is within that margin. Signs are counted likewise. A percentage is null where the mean size is within the margin. Agreement between methods doesn't show that they're right.", "quantities": [{"quantity": "the least kick that takes it off, in eV", "methods_and_checks": ["Molecular dynamics in r²SCAN in VASP, on few k-points, with each threshold found to within 3%. Where surfaces are compared, each has one site, chosen for its few bonds to the host, and beside a foreign atom if any is. It needn't be the easiest site. A group's atoms all get the same velocity, and the threshold for a recoil of just one of them could be quite different. A sample was searched again in other functionals. Three thresholds in r²SCAN were checked against electron-beam damage. A threshold's largest part is the energy to free an atom, which was checked by 24 elements' cohesive energies, without zero-point or spin–orbit terms. In r²SCAN those are a mean of 0.36 eV (6%) off, and the differences between elements 0.51 eV (25%), of which 94% have the right sign. The three thresholds meet the marks that were set beforehand, and those differences miss theirs, of 20%. Neither check has a surface of this sort, so it's unchecked."], "members": [{"member": "none: Ga(OH) from atom 85, with 3 bonds to O", "note": "GaO(OH) leaves. Its own record lists doubts.", "r²SCAN": 16.2}, {"member": "1 in the cell, or 0.9 per nm²: GaF from atom 84, with 4 bonds to O", "note": "GaFO(OH) leaves. Its own record lists doubts.", "r²SCAN": 13.6}, {"member": "8 in the cell, or 6.9 per nm²: GaF₂ from atom 70, with 2 bonds to O", "r²SCAN": 11.5}]}, {"quantity": "the frozen removal energy, in eV", "methods_and_checks": ["In VASP, on few k-points. The energy to take the kicked atoms far away with every atom frozen, theirs and the slab's, as single points on the r²SCAN structure. The slab and the free atoms are each neutral, and each the lowest that a few starting spins led to. The other methods start from r²SCAN's electronic states, and only rVV10 has long-range dispersion. Nothing relaxes, so it's more than a desorption energy. It can't be measured."], "members": [{"member": "none: Ga(OH) from atom 85, with 3 bonds to O", "note": "Its own record lists doubts.", "r²SCAN": 8.78, "r²SCAN+rVV10": 9.08, "PBEsol": 8.54, "RPBE": 7.11, "HSE06": 8.88}, {"member": "1 in the cell, or 0.9 per nm²: GaF from atom 84, with 4 bonds to O", "note": "Its own record lists doubts.", "r²SCAN": 8.63, "r²SCAN+rVV10": 8.9, "PBEsol": 8.37, "RPBE": 6.65, "HSE06": 8.71}, {"member": "8 in the cell, or 6.9 per nm²: GaF₂ from atom 70, with 2 bonds to O", "r²SCAN": 6.97, "r²SCAN+rVV10": 7.22, "PBEsol": 6.82, "RPBE": 5.52, "HSE06": 7.03}], "agreement": {"margin": 0.1, "all methods": {"on_each_member's_sign": {"agree": 3, "disagree": 0}, "on_each_pair's_order": {"agree": 3, "disagree": 0}}, "r²SCAN+rVV10 against r²SCAN": {"on_each_member's_sign": {"agree": 3, "disagree": 0}, "on_each_pair's_order": {"agree": 3, "disagree": 0}, "mean_difference": 0.273, "mean_absolute_difference_as_percent_of_the_mean_size": 3.4, "mean_absolute_difference_in_changes_between_members_as_percent_of_their_mean_size": 2.8}, "PBEsol against r²SCAN": {"on_each_member's_sign": {"agree": 3, "disagree": 0}, "on_each_pair's_order": {"agree": 3, "disagree": 0}, "mean_difference": -0.217, "mean_absolute_difference_as_percent_of_the_mean_size": 2.7, "mean_absolute_difference_in_changes_between_members_as_percent_of_their_mean_size": 6.1}, "RPBE against r²SCAN": {"on_each_member's_sign": {"agree": 3, "disagree": 0}, "on_each_pair's_order": {"agree": 3, "disagree": 0}, "mean_difference": -1.7, "mean_absolute_difference_as_percent_of_the_mean_size": 20.9, "mean_absolute_difference_in_changes_between_members_as_percent_of_their_mean_size": 29.3}, "HSE06 against r²SCAN": {"on_each_member's_sign": {"agree": 3, "disagree": 0}, "on_each_pair's_order": {"agree": 3, "disagree": 0}, "mean_difference": 0.08, "mean_absolute_difference_as_percent_of_the_mean_size": 1.0, "mean_absolute_difference_in_changes_between_members_as_percent_of_their_mean_size": 2.2}}}]}